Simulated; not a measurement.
{"material": "amorphous SiO₂/largely crystalline HfO₂ with an oxide layer of 75% Tb and 25% Mg", "family": "dipole layers between amorphous silica and largely crystalline hafnia", "design": {"dopant": "Tb", "codopant": "Mg", "share": 25}, "added_cations_1e14_per_cm2": {"Mg": 1.81, "Tb": 5.44}, "method": "Learned potentials made this structure. NEP89 quenched the two films, and PET-MAD relaxed them, and then, with every mass set to 25 u, melted the middle of the stack at 5000 K, held it at 3200 K for 4.5 ps, cooled it to 1400 K in 9 ps and then to 100 K, and relaxed it. r²SCAN in our DFT code at 500 eV (PAW, Γ point, dipole correction) then relaxed it for up to 12 steps, towards 0.12 eV/Å. Atoms tagged 0 stayed where the potentials put them, and those tagged 2 moved as one body. The undoped stacks' and crystalline oxides' values were calculated beforehand in our DFT code, with the same PAW files. A threshold shift is the vacuum step of a blank, which is the same stack with a layer of HfO₂, less this stack's. The learned potential is poor for open 4f shells, so it melted Y in place of Tb, and only the DFT relaxation tells the two apart. There Tb is trivalent, with its 4f electrons held in the core, so their levels are left out of the gap.", "check_against_measurements": "This method missed its check: for six elements, differences between mean shifts were 0.32 V off, where 0.25 was allowed and predicting no change gives 0.44. That supports a large change's direction, and not its size. The other quantities are unchecked. No measured shift was compared for Tb.", "limits": "There is no silicon channel, gate metal or fixed charge, and the layer was put at the interface by hand. The potentials have no explicit long-range electrostatics. PET-MAD's energies favour large dipoles more than r²SCAN's do, so it probably exaggerates differences between layers. The slab's free faces can set its gap. The melt's height is fixed by an assumed volume for each oxide, which the added thickness mostly repeats.", "note": "This is one small glass. Its step scatters from glass to glass by 0.6 to 1.2 V, depending on the layer, so only the mean of many is a prediction. A state's shares are as our DFT code divides it among the atoms, and another division would give other shares.", "caution": "Some of these results are doubtful; see the notes after them.", "zero_of_the_shifts": "The blank only adds HfO₂ to HfO₂, which should shift nothing, yet its vacuum step lies 0.26 ± 0.05 V from that of the stack with no layer, for an unknown cause. So the zero of these shifts is unsure by about that much, and those from the blank were mostly more negative than the measured ones.", "threshold_shift_of_all_cells_V": {"mean": -0.389, "standard_error": 0.071, "cells": 128, "mean_from_the_stack_with_no_layer": -0.124}, "r2SCAN": {"vacuum_step_hafnia_less_silica_eV": -1.167, "slab_gap_eV": 4.474, "highest_filled_state_shares": {"O": 0.95, "Si": 0.0, "Hf": 0.04, "Mg": 0.0, "Tb": 0.0}, "lowest_empty_state_shares": {"O": 0.48, "Si": 0.01, "Hf": 0.39, "Mg": 0.01, "Tb": 0.12}, "threshold_shift_V": -0.004, "largest_force_left_eV_per_angstrom": 0.443, "dopants": {"Mg": {"effective_coordination_number": 4.51, "oxygen_bond_angstrom": 2.074, "share_of_its_oxygens_on_Si": 0.09, "share_of_its_oxygens_on_Hf": 0.91}, "Tb": {"effective_coordination_number": 5.26, "oxygen_bond_angstrom": 2.268, "share_of_its_oxygens_on_Si": 0.39, "share_of_its_oxygens_on_Hf": 0.7}}, "Si_O_Si_bridges": 43, "oxygens_on_one_Si": 10, "O_O_bonds": 0}, "structure_from_the_learned_potentials": {"cell_angstrom": [10.5, 10.5, 29.0], "elements": "O O O O O Si Si O O O O O O O Si O O Si O O O Si Si Si Si O O Si O O O Si O Si O O O O O O O Si O O O Si O Si O O Si Si O O Si O Si O O Si Si O O O Si O Si O O Si O Si Hf Hf Hf Hf Hf O O O O Hf O O Hf O Hf Hf Hf O O O O Hf O Hf O O O O O O O O O O O O O O O Hf Hf O Hf O Hf O O O Hf O Hf O O O O Hf O Hf O Hf Hf Hf O O O O O O O O O Hf O Mg Tb O O O O O O Tb O Tb O O Mg O Tb Tb Tb", "tags": "1110111100111110000111101000101100000110110110000100000100101100011000012121212121222121221112221112222122112112122122121111221111112122122122111111111111111111111", "positions_angstrom": [[9.872, 1.715, 11.993], [2.152, 7.457, 10.311], [2.427, 4.916, 10.027], [6.349, 4.383, 5.797], [6.848, 9.048, 9.213], [2.943, 6.21, 10.915], [1.922, 4.668, 13.109], [4.525, 6.552, 10.899], [3.03, 7.819, 6.15], [0.044, 4.913, 8.528], [10.457, 0.429, 9.747], [4.838, 0.695, 14.727], [7.453, 10.396, 11.536], [6.485, 5.482, 12.187], [3.095, 9.978, 12.236], [4.617, 9.996, 6.318], [5.6, 1.878, 5.804], [1.66, 4.864, 8.584], [2.139, 3.711, 7.552], [9.8, 4.154, 15.367], [6.99, 7.895, 11.539], [6.766, 5.58, 13.821], [2.463, 8.792, 9.476], [7.954, 4.515, 6.062], [6.141, 6.577, 11.012], [3.749, 8.804, 8.499], [10.024, 2.492, 7.483], [2.183, 3.877, 5.931], [6.566, 2.768, 10.014], [4.959, 3.397, 7.877], [8.365, 5.753, 13.937], [9.923, 5.417, 14.32], [3.728, 3.622, 5.501], [8.817, 10.15, 6.198], [9.662, 0.844, 5.466], [1.021, 2.878, 5.336], [1.15, 9.013, 8.496], [4.058, 2.23, 10.158], [6.601, 6.457, 9.443], [2.187, 6.271, 7.989], [0.284, 4.781, 13.051], [2.858, 2.297, 11.248], [5.723, 0.973, 8.276], [9.233, 8.752, 10.084], [2.675, 9.874, 10.643], [6.803, 7.678, 8.349], [1.872, 5.429, 5.522], [10.202, 9.527, 8.98], [5.679, 7.827, 7.18], [4.664, 9.588, 12.448], [5.149, 3.364, 6.249], [10.038, 2.383, 5.855], [9.385, 9.998, 7.699], [8.171, 4.303, 7.677], [5.798, 0.552, 6.694], [2.941, 1.112, 12.377], [9.48, 3.697, 8.425], [8.848, 3.365, 5.316], [6.176, 4.235, 14.54], [4.233, 8.568, 6.984], [7.689, 9.082, 10.614], [9.411, 2.946, 9.875], [7.244, 10.468, 6.314], [8.555, 5.945, 5.545], [9.135, 7.288, 6.264], [2.74, 3.554, 12.259], [5.331, 2.356, 9.109], [8.223, 7.359, 7.623], [0.26, 7.228, 6.442], [1.817, 6.752, 6.478], [8.934, 8.699, 5.463], [0.005, 1.808, 10.549], [1.026, 1.362, 23.248], [5.339, 4.893, 19.579], [3.621, 3.112, 22.163], [0.227, 3.553, 16.944], [8.869, 6.612, 22.14], [3.889, 3.203, 19.913], [2.504, 4.861, 21.868], [6.509, 6.604, 19.834], [7.749, 4.863, 21.856], [2.668, 6.614, 18.208], [4.991, 3.116, 23.637], [7.434, 10.106, 23.673], [6.286, 1.36, 23.26], [6.814, 1.624, 17.616], [3.622, 6.614, 22.161], [5.251, 1.31, 19.574], [8.867, 10.112, 22.139], [2.178, 3.11, 23.684], [4.137, 5.028, 17.929], [1.481, 8.275, 17.794], [2.211, 9.194, 13.323], [6.286, 4.862, 23.257], [10.236, 3.112, 23.615], [1.03, 4.859, 23.25], [1.144, 10.288, 19.331], [4.211, 2.996, 16.259], [9.36, 4.75, 18.139], [5.031, 1.368, 21.678], [5.031, 8.362, 21.676], [7.435, 6.612, 23.671], [2.176, 6.612, 23.677], [9.15, 6.725, 20.028], [7.75, 8.361, 21.852], [10.278, 1.365, 21.658], [9.145, 10.178, 19.82], [9.06, 2.94, 20.09], [10.279, 8.366, 21.66], [9.242, 8.172, 17.915], [1.138, 3.004, 19.149], [6.287, 8.359, 23.255], [6.21, 10.326, 13.447], [7.434, 3.113, 23.673], [1.03, 8.363, 23.248], [3.928, 6.614, 19.96], [3.619, 10.115, 22.16], [4.99, 10.115, 23.632], [6.654, 8.064, 17.751], [2.175, 10.112, 23.681], [0.069, 8.311, 19.426], [1.208, 6.604, 19.616], [2.755, 9.951, 18.159], [6.814, 4.849, 17.996], [10.237, 6.613, 23.614], [4.99, 6.614, 23.636], [9.501, 1.922, 17.74], [5.378, 8.337, 19.607], [3.93, 10.052, 20.053], [3.005, 3.2, 17.994], [6.395, 10.127, 19.438], [7.897, 3.176, 18.479], [8.867, 3.113, 22.14], [10.442, 1.422, 19.574], [2.503, 1.364, 21.865], [10.278, 4.86, 21.662], [2.69, 10.027, 16.182], [2.505, 8.366, 21.867], [5.029, 4.867, 21.677], [3.815, 1.251, 18.156], [10.234, 10.118, 23.614], [7.75, 1.361, 21.862], [1.683, 4.885, 17.517], [8.023, 6.533, 18.414], [4.096, 8.395, 18.062], [3.13, 1.333, 15.486], [5.265, 8.34, 15.991], [2.507, 6.059, 12.467], [2.406, 4.526, 14.616], [1.498, 2.353, 10.365], [3.317, 7.024, 16.055], [6.382, 3.056, 19.817], [1.702, 2.262, 16.62], [1.688, 8.207, 15.15], [5.85, 6.689, 14.634], [7.92, 10.005, 17.894], [0.141, 6.724, 14.907], [6.984, 1.652, 13.535], [0.179, 4.906, 19.732], [6.865, 9.569, 15.183], [4.229, 5.075, 15.481], [7.816, 2.158, 11.606], [6.127, 2.226, 15.481]]}, "structure_after_r2SCAN": {"cell_angstrom": [10.5, 10.5, 29.0], "elements": "O O O O O Si Si O O O O O O O Si O O Si O O O Si Si Si Si O O Si O O O Si O Si O O O O O O O Si O O O Si O Si O O Si Si O O Si O Si O O Si Si O O O Si O Si O O Si O Si Hf Hf Hf Hf Hf O O O O Hf O O Hf O Hf Hf Hf O O O O Hf O Hf O O O O O O O O O O O O O O O Hf Hf O Hf O Hf O O O Hf O Hf O O O O Hf O Hf O Hf Hf Hf O O O O O O O O O Hf O Mg Tb O O O O O O Tb O Tb O O Mg O Tb Tb Tb", "tags": "1110111100111110000111101000101100000110110110000100000100101100011000012121212121222121221112221112222122112112122122121111221111112122122122111111111111111111111", "positions_angstrom": [[9.948, 1.751, 12.017], [2.17, 7.519, 10.378], [2.378, 4.952, 10.058], [6.349, 4.383, 5.797], [6.869, 9.057, 9.177], [2.927, 6.233, 10.946], [1.691, 4.562, 12.891], [4.504, 6.575, 10.954], [3.03, 7.819, 6.15], [0.044, 4.913, 8.528], [10.426, 0.406, 9.776], [5.109, 0.325, 14.633], [7.613, 10.432, 11.383], [6.585, 5.329, 11.842], [3.226, 9.918, 12.138], [4.617, 9.996, 6.318], [5.6, 1.878, 5.804], [1.66, 4.864, 8.584], [2.139, 3.711, 7.552], [9.638, 3.957, 14.799], [7.004, 7.898, 11.466], [6.706, 5.533, 13.488], [2.467, 8.821, 9.466], [7.954, 4.515, 6.062], [6.125, 6.592, 10.918], [3.749, 8.804, 8.499], [10.024, 2.492, 7.483], [2.183, 3.877, 5.931], [6.652, 2.784, 9.934], [4.959, 3.397, 7.877], [8.275, 5.815, 13.66], [9.787, 5.328, 13.941], [3.728, 3.622, 5.501], [8.817, 10.15, 6.198], [9.662, 0.844, 5.466], [1.021, 2.878, 5.336], [1.15, 9.013, 8.496], [4.152, 2.229, 10.191], [6.523, 6.443, 9.362], [2.187, 6.271, 7.989], [0.115, 4.809, 12.566], [2.941, 2.22, 11.249], [5.723, 0.973, 8.276], [9.273, 8.67, 10.04], [2.761, 9.966, 10.562], [6.803, 7.678, 8.349], [1.872, 5.429, 5.522], [10.202, 9.527, 8.98], [5.679, 7.827, 7.18], [4.771, 9.465, 12.352], [5.149, 3.364, 6.249], [10.038, 2.383, 5.855], [9.385, 9.998, 7.699], [8.171, 4.303, 7.677], [5.798, 0.552, 6.694], [3.13, 1.07, 12.438], [9.48, 3.697, 8.425], [8.848, 3.365, 5.316], [6.146, 4.167, 14.136], [4.233, 8.568, 6.984], [7.754, 9.069, 10.539], [9.496, 2.95, 9.878], [7.244, 10.468, 6.314], [8.555, 5.945, 5.545], [9.135, 7.288, 6.264], [2.739, 3.504, 12.23], [5.384, 2.361, 9.089], [8.223, 7.359, 7.623], [0.26, 7.228, 6.442], [1.817, 6.752, 6.478], [8.934, 8.699, 5.463], [0.051, 1.78, 10.562], [1.367, 1.22, 22.583], [5.644, 4.735, 18.9], [3.962, 2.97, 21.498], [0.513, 3.489, 16.143], [9.21, 6.47, 21.475], [4.234, 3.039, 19.276], [2.846, 4.719, 21.202], [6.818, 6.433, 19.178], [8.091, 4.721, 21.19], [2.912, 6.461, 17.676], [5.333, 2.974, 22.971], [7.775, 9.964, 23.008], [6.627, 1.218, 22.594], [7.047, 1.485, 17.13], [3.963, 6.472, 21.495], [5.66, 1.179, 18.907], [9.208, 9.97, 21.474], [2.519, 2.968, 23.019], [4.378, 4.834, 17.267], [1.708, 8.174, 17.259], [2.221, 9.116, 13.078], [6.627, 4.72, 22.591], [10.577, 2.97, 22.95], [1.372, 4.718, 22.585], [1.448, 10.171, 18.773], [4.1, 2.877, 15.506], [9.688, 4.628, 17.469], [5.372, 1.226, 21.013], [5.372, 8.22, 21.011], [7.776, 6.47, 23.006], [2.518, 6.47, 23.012], [9.414, 6.624, 19.34], [8.092, 8.219, 21.187], [10.619, 1.223, 20.993], [9.458, 10.003, 19.154], [9.388, 2.819, 19.438], [10.62, 8.224, 20.995], [9.502, 8.033, 17.192], [1.493, 2.814, 18.681], [6.629, 8.218, 22.59], [6.471, 10.204, 13.203], [7.775, 2.971, 23.008], [1.371, 8.221, 22.582], [4.246, 6.441, 19.318], [3.96, 9.973, 21.494], [5.331, 9.973, 22.966], [6.837, 7.879, 17.097], [2.517, 9.971, 23.015], [0.276, 8.213, 18.799], [1.478, 6.49, 19.046], [3.039, 9.859, 17.652], [7.104, 4.69, 17.315], [10.578, 6.471, 22.949], [5.331, 6.472, 22.971], [9.774, 1.837, 17.075], [5.702, 8.168, 18.943], [4.266, 9.931, 19.399], [3.195, 3.003, 17.474], [6.708, 9.939, 18.748], [8.252, 3.066, 17.843], [9.208, 2.971, 21.475], [10.701, 1.273, 18.887], [2.844, 1.222, 21.2], [10.62, 4.718, 20.997], [2.973, 9.782, 15.661], [2.846, 8.224, 21.202], [5.37, 4.725, 21.012], [4.201, 1.117, 17.486], [10.575, 9.976, 22.948], [8.091, 1.22, 21.196], [1.917, 4.701, 17.027], [8.292, 6.393, 17.722], [4.303, 8.236, 17.484], [3.216, 1.1, 14.893], [5.162, 8.415, 15.387], [2.513, 5.957, 12.513], [1.868, 4.297, 14.458], [1.582, 2.225, 10.375], [3.309, 6.865, 15.548], [6.727, 2.956, 19.205], [1.829, 1.954, 16.184], [1.626, 8.05, 14.868], [5.69, 6.644, 14.09], [8.089, 9.773, 17.019], [0.062, 6.538, 14.625], [7.033, 1.581, 13.361], [0.526, 4.737, 19.052], [7.25, 9.382, 14.827], [4.064, 4.953, 14.834], [7.903, 2.385, 11.602], [6.13, 2.19, 15.22]]}, "notes_on_the_results": {"known_limit": "Where our DFT code holds a lanthanide's 4f shell in the core, it uses pslibrary's PAW files with an added f projector. That projector was set by agreement with VASP, so a repeat in VASP isn't wholly independent. "}, "run_times": ["melt and quench of 2 cells with the learned potential PET-MAD, 64 runs (163 atoms): 2,876 to 5,284 s each on 4 vCPUs (AMD EPYC, Intel Xeon).", "r²SCAN relaxation in our DFT code, 128 runs (163 atoms): 132 to 1,214 s each on 16 vCPUs (AMD EPYC, Intel Xeon).", "HSE06 single point in our DFT code, 4 runs (163 atoms): 536 to 1,090 s each on 16 vCPUs (AMD EPYC, Intel Xeon)."]}